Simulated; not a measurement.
{"formula": "CsMgNiCl6", "space_group": "C2", "property": "effective masses", "method": {"name": "r²SCAN+U+rVV10 without spin–orbit coupling or phonons, as the bare bands' conductivity masses, averaged over each edge's carriers at 300 K", "program": "The DFT code and BoltzTraP2 26.3.1"}, "notes": ["A carrier's mass is the harmonic mean over directions.", "The distance to the next band is the least at one k-point, among the states within 0.1 eV of the edge.", "The moments are held in their order, which a real crystal may have lost at 300 K. Another order, even of nearly the same energy, can halve or double a heavy mass.", "Values are capped at 50 mₑ. A heavier mass is only rough, and the interpolation's noise can make it far too light.", "These masses can depend strongly on the U, and with the same U two codes differed by a quarter in one of our tests. Real carriers in such a crystal may hop as small polarons, which are left out.", "The remaining notes are on the crystal's structure and ground state.", "In our tests on five chlorides and bromides, the gap in r²SCAN with a U was up to 1.5 eV too narrow.", "r²SCAN+U+rVV10 can choose the wrong magnetic order, or give one to a crystal that really has none."], "caution": "Some of these results are doubtful; see the notes after them.", "structure": {"cell": {"a": 6.404, "b": 10.414, "c": 7.811, "beta": 92.91}, "sites": [["Cs", "2a", 0, 0, 0], ["Mg", "2b", 0, 0.6674, 0.5], ["Ni", "2b", 0, 0.3214, 0.5], ["Cl", "4c", 0.1397, 0.4777, 0.6678], ["Cl", "4c", 0.1733, 0.1734, 0.6647], ["Cl", "4c", 0.2009, 0.8077, 0.692]], "relaxed_in": "r²SCAN+U+rVV10 (U = 2.4 eV on Ni)", "starting_structure": "a calculated one from the Alexandria database"}, "values": {"electron_mass_mₑ": 6.4, "electron_masses_by_direction_mₑ": {"along b": 2.1, "at 16° from the normal to the bc plane": "over 50", "at 16° from c": "over 50"}, "electron_density_of_states_mass_mₑ": 11, "effective_density_of_conduction_states_at_300_K_per_cm3": 9.6e+20, "distance_to_the_next_conduction_band_of_its_spin_eV": 1.77, "hole_mass_mₑ": 15, "hole_masses_by_direction_mₑ": {"at 9° from a": 7.0, "at 9° from the normal to the ab plane": 29, "along b": "over 50"}, "hole_density_of_states_mass_mₑ": 12, "effective_density_of_valence_states_at_300_K_per_cm3": 1.1e+21, "distance_to_the_next_valence_band_of_its_spin_eV": 0.15}, "ground_state": {"method": "r²SCAN+U+rVV10", "program": "dft", "energy_above_hull_meV_per_atom": 121, "magnetic_order": "antiferromagnetic"}, "notes_on_the_results": {"notes": ["Electrons: 2.14 mₑ along b, 420 at 16° from the normal to the bc plane and 1400 at 16° from c, with a harmonic mean of 6.39. Their density-of-states mass, with all bands and valleys, is 11.4 mₑ. At the edge's own wavevector, the next band of its spin lies 1.84 eV higher. Among the states within 0.1 eV of the edge, that vertical distance falls to about 1.77 eV.", "Holes: 7.05 mₑ at 9° from a, 28.8 at 9° from the normal to the ab plane and 58 along b, with a harmonic mean of 15.5. Their density-of-states mass, with all bands and valleys, is 12.1 mₑ. At the edge's own wavevector, the next band of its spin lies 0.23 eV lower. Among the states within 0.1 eV of the edge, that vertical distance falls to about 0.15 eV.", "The gap of these bands, 0.50 eV, is well under HSE06's, 1.49, but HSE06 can overstate the gaps of such compounds, so either may be the nearer.", "The real crystal may be a metal, without these band edges.", "The magnetic cell is twice as large as the crystal's primitive cell. That folds the bands, so the next band can be the same one, brought from another wavevector."], "on_the_method": {"known_error": "We have no test on magnets or on bands as narrow as its electrons' and holes', whose masses depend strongly on the functional and the U, and whose real carriers often hop as small polarons."}}, "run_times": {"this_property": ["r²SCAN+U+rVV10 single point with band energies, 5 runs (18 atoms, 80 k-points, spin-polarised): from 27 s (bands at 2 k-points) to 3.6 min (bands at 224 k-points) on 16 vCPUs (Intel Xeon), summing to 12 min.", "BoltzTraP2, band interpolation and Boltzmann transport (18 atoms, 16 bands, 217 irreducible k-points): 5 s on 4 vCPUs (AMD EPYC).", "Together these used 3.2 vCPU-hours."]}}